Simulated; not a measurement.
{"formula": "BaLaAl", "space_group": "Imm2", "property": "altermagnetism and spin splitting", "method": {"name": "r²SCAN", "program": "dft", "known_error": "Its classing of a given order agreed with a second analysis for all 137 antiferromagnets in our tests, so it is as sure as the calculated order and structure."}, "notes": ["The remaining notes are on the crystal's structure and ground state.", "r²SCAN can give a metal moments that are too large, or that the real one lacks, and can choose the wrong order."], "caution": "The crystal's structure or ground state is in some doubt; see the notes after the results.", "values": {"is_altermagnet": false, "largest_spin_moment_within_a_sphere_μB": 0.18}, "structure": {"cell": {"a": 4.237, "b": 4.837, "c": 23.462}, "sites": [["Ba", "2a", 0, 0, 0], ["Ba", "2a", 0, 0, 0.3583], ["La", "2a", 0, 0, 0.6182], ["La", "2b", 0, 0.5, 0.2465], ["Al", "2a", 0, 0, 0.1538], ["Al", "2b", 0, 0.5, 0.7245]], "relaxed_in": "r²SCAN", "starting_structure": "a calculated one from the Alexandria database"}, "ground_state": {"method": "r²SCAN", "program": "dft", "energy_above_hull_meV_per_atom": 86, "magnetic_order": "antiferromagnetic", "kind_of_order_is_decided_in_this_method": false}, "notes_on_the_results": {"notes": ["In the calculated order, spins are parallel out to 10.56 Å, and opposed in half of the La1–La1 pairs at 12.16 Å and in none at 12.71 Å. An element's sites are numbered as they come in the structure. The real crystal's pattern can be another.", "It isn't an altermagnet, since a translation takes one spin's atoms to the other's, which makes the two spins' bands the same at every k-point. None of the orders that were searched is one.", "The remaining notes are on the crystal's structure and ground state.", "The magnetic order is undecided, since the lowest states are too close to rank with confidence."]}}